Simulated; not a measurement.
{"formula": "Fe5NiAl6", "space_group": "Cmmm", "property": "Bader charges", "method": {"name": "r²SCAN, with Bader's analysis of the density", "program": "our DFT code", "known_error": "In our tests on over 100 crystals, our DFT code's and VASP's mean charges of an element differed by 0.01 e in the median, and by about 0.3 e at most, in perchlorates, where our DFT code's match a calculation with all the electrons."}, "notes": ["Sites are numbered by element in the order of the structure's list, and are given only where an element's atoms differ by 0.05 e or more.", "A Bader charge is not an oxidation state: in a salt it's usually smaller, and in an alloy it also counts how the atoms share the space.", "Our own script averages the atoms' charges, and gives any maximum of the density on a bond between two like atoms of a non-metal or metalloid to those atoms.", "Electrons between the atoms, as in an electride, count as an atom's unless the density has a maximum there.", "The remaining notes are on the crystal's structure and ground state.", "r²SCAN puts the magnetic metals Cr, Fe and Co too low in energy beside many of their compounds, so one that has been made can seem unstable, most of all where that element is among its competing phases.", "r²SCAN can give a metal moments that are too large, or that the real one lacks, and can choose the wrong order."], "caution": "The crystal's structure or ground state is in some doubt; see the notes after the results.", "values": {"mean_charges_e": {"Fe": -1.24, "Ni": -1.63, "Al": 1.3}, "charges_of_unlike_sites_e": {"Fe1": -0.96, "Fe2": -0.96, "Fe3": -1.66}, "mean_basin_volumes_Å3": {"Fe": 17.0, "Ni": 16.9, "Al": 8.2}}, "structure": {"cell": {"a": 3.782, "b": 11.419, "c": 6.991}, "sites": [["Fe", "2a", 0, 0, 0], ["Fe", "4i", 0, 0.3349, 0], ["Fe", "4j", 0, 0.3338, 0.5], ["Ni", "2d", 0, 0, 0.5], ["Al", "4l", 0, 0.5, 0.2622], ["Al", "8n", 0, 0.1661, 0.2581]], "relaxed_in": "r²SCAN", "starting_structure": "a calculated one from the Alexandria database"}, "ground_state": {"method": "r²SCAN", "program": "our DFT code", "energy_above_hull_meV_per_atom": 44, "magnetic_order": "ferrimagnetic"}, "notes_on_the_results": {"notes": ["The remaining notes are on the crystal's structure and ground state.", "The crystal's relaxation moved far from the starting structure."]}, "run_times": {"this_property": ["Our DFT code, r²SCAN single point with Bader charges (12 atoms, 540 k-points, spin-polarised): 53 s on 16 vCPUs (AMD EPYC)."]}}